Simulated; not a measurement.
{"formula": "KFeBr3", "space_group": "Pnma", "property": "lattice thermal conductivity", "of": {"temperature_K": 600}, "method": {"name": "the phonons' Boltzmann equation with three-phonon, four-phonon and isotope scattering but none by spins, and wave-like tunnelling between branches, on forces from r²SCAN+U+rVV10", "program": "The DFT code, phono3py 4.13 and FourPhonon 1.3, with our own scripts for the force constants", "known_error": "In our tests near 300 K, some in PBEsol, crystals that were too anharmonic for this method or had imaginary modes came out at 0.3 to 4 times the measured value."}, "notes": ["The crystal is taken as perfectly ordered, and any mixing of its elements on one kind of site, as in a solid solution, would usually lower the conductivity, and greatly if their masses differ widely.", "The forces are those of the antiferromagnetic state that was calculated, at 0 K. Heat that the spins carry is left out, and so is their scattering of phonons. That scattering would lower the lattice's part, above all where the spins are disordered. In our test at 300 K, MnF₂, MnO and MnTe, and NiO and Fe₂O₃ with a U, came out at 0.7 to 1.4 times their measured conductivities, but Cr₂O₃ at 3.4 times.", "An element's sites are numbered in the order in which the structure lists them.", "Wavevectors q are in the reciprocal axes of the conventional cell.", "The remaining notes are on the crystal's structure and ground state.", "In our tests on five chlorides and bromides, the gap in r²SCAN with a U was up to 1.5 eV too narrow.", "r²SCAN+U+rVV10 can choose the wrong magnetic order, or give one to a crystal that really has none."], "caution": "Some of these results are doubtful; see the notes after them.", "values": {"conductivity_W_per_m_K": null}, "structure": {"cell": {"a": 9.162, "b": 4.026, "c": 14.761}, "sites": [["K", "4c", 0.0624, 0.25, 0.1727], ["Fe", "4c", 0.3367, 0.25, 0.9472], ["Br", "4c", 0.222, 0.25, 0.792], ["Br", "4c", 0.3277, 0.25, 0.5071], ["Br", "4c", 0.4765, 0.25, 0.102]], "relaxed_in": "r²SCAN+U+rVV10 (U = 2.5 eV on Fe)", "starting_structure": "a calculated one from the Materials Project"}, "ground_state": {"method": "r²SCAN+U+rVV10", "program": "dft", "energy_above_hull_meV_per_atom": 0, "magnetic_order": "antiferromagnetic"}, "notes_on_the_results": {"notes": ["The conductivity isn't settled, since in displacements as large as thermal motion's at 600 K the cubic forces are 35.5% of the harmonic ones, and we trust force constants of the lattice at rest only up to 30%. The fitted force constants give no imaginary phonon.", "Its phonons' widths are on average 10.1% of their frequencies, where we trust this perturbation theory only up to 8%. Without four-phonon scattering, whose calculated rates are unsure once they are so high, the mean width would be 6.2%. The solution itself came to 0.57 W/(m K), as a mean over directions. That and the figures below may be far off, and count as no values. In our tests, crystals that were too anharmonic mostly came out at 0.4 to 0.9 times their measured conductivities, but CuI at 4 times. The force constants were fitted to the forces in 70 randomly displaced supercells, with Born charges found by perturbation theory with PBEsol+U, on the crystal as relaxed in that, with a U of 3.5 eV on Fe.", "By direction, the solution came to 0.46 W/(m K) along a, 0.84 along b and 0.41 along c.", "The heat capacity is 1.51 MJ/(m³ K). In displacements as large as classical thermal motion's, the cubic forces are 35% of the harmonic ones. The strongest bonds set that figure, which says little of a loosely held atom. Over all the modes, most of which carry little heat, the phonons' widths are on average 10.1% of their frequencies, and would be 6.2% without four-phonon scattering. Four-phonon collisions make 17% of the scattering of those that carry the heat.", "Half of the heat is carried by phonons below 34 cm⁻¹, and nine tenths below 91, in a spectrum that reaches 241 and whose widest gap runs from 189 to 210. Half is carried by free paths of over 4.1 nm, in modes that hold 1.4% of the heat capacity. Half is carried by phonons that are faster than 1.6 km/s, and half by those that live longer than 2.5 ps. These medians follow whichever modes still carry the heat, so more scattering can raise them. Those figures are of the mean over directions. In the worst one, half of the heat is carried by modes that hold 0.22% of the heat capacity, and the carriers' velocities have a median component that way of 1.4 km/s, and their lifetimes a median of 4.1 ps. In the best, those are 1.8%, 1.3 km/s and 1.6 ps.", "By frequency, in steps of 20 cm⁻¹ from zero, the shares of the heat are 24, 34, 19, 10, 5, 3 and 2%, with 3% above 140. By branch, counted from the lowest at each wavevector, the first 6 carry 24, 17, 15, 7, 8 and 3%, and the other 54 together 25%.", "These are the 8 modes with the largest shares of the heat on this mesh of 315 wavevectors, each with its number of equivalent wavevectors, its frequency, speed and lifetime, and their joint share: branch 3 at q = (1/7, 0, 0), ×2, 14 cm⁻¹, 2.7 km/s, 18 ps, 2.7%; branch 3 at q = (0, 1/15, 0), ×2, 19 cm⁻¹, 3.4 km/s, 10.0 ps, 2.6%; branch 1 at q = (1/7, 1/15, 0), ×4, 12 cm⁻¹, 1.7 km/s, 24 ps, 2.6%; branch 3 at q = (0, 0, 1/3), ×2, 24 cm⁻¹, 3.0 km/s, 6.4 ps, 2.0%; branch 1 at q = (1/7, 1/15, 1/3), ×8, 18 cm⁻¹, 1.8 km/s, 7.1 ps, 2.0%; branch 5 at q = (0, 1/15, 1/3), ×4, 30 cm⁻¹, 3.0 km/s, 4.2 ps, 1.9%; branch 5 at q = (1/7, 1/15, 1/3), ×8, 34 cm⁻¹, 2.9 km/s, 2.7 ps, 1.9%; branch 2 at q = (1/7, 1/15, 1/3), ×8, 20 cm⁻¹, 1.9 km/s, 5.6 ps, 1.7%. The modes nearest Γ also stand for the longer waves that the mesh misses, so their shares, and those of the lowest frequencies, depend on the mesh. The four-phonon rates are sampled at random, so the lifetime and share of a mode that is scattered mostly that way can be far off.", "It would be 14% higher without four-phonon scattering, the same with one isotope of each element, and the same by relaxation times, which treat every collision as resisting the flow. Tunnelling between modes gives 41% of it, or 0.23 W/(m K), which is left out of the shares of the heat above. Our own correction for the longest sound waves, which phono3py's mesh samples poorly, gives 7% of the conductivity. In grains of 100 nm, whose walls scatter every phonon, it is 0.54 W/(m K), or 95% as much. That includes 0.23 W/(m K) of tunnelling, which was calculated again with the walls' scattering added to the modes' widths. Of the heat in those grains, tunnelling aside, half is carried below 36 cm⁻¹ and nine tenths below 95, and the lowest three branches carry 53%. With tunnelling, the conductivity within such a grain is 0.43 W/(m K) along a, 0.80 along b and 0.38 along c. Tunnelling isn't calculated again for the mean values without four-phonon scattering and with one isotope of each element, but is held at 0.23 W/(m K).", "By the fitted force constants, the lowest optical mode at Γ is 32 cm⁻¹, moving the atoms mostly along a, with 76% of its kinetic energy on Br (36% on Br2 and 31% on Br3) and 21% on Fe; and the lowest mode of the waves that double the cell, at q = (0, 0, 1/2), is 20 cm⁻¹, moving the atoms mostly along a, with 72% of its kinetic energy on Br (25% on Br2 and 24% on Br3), 17% on Fe and 11% on K. Under 40 cm⁻¹ the fit can be off by tens of cm⁻¹, and can hide a weak instability. A mode can be low because its atoms are heavy, so these shares needn't show which atom is held most loosely.", "At 600 K its phonons are strongly damped. Heat then also shifts their frequencies, which is left out, and can change the value by a third or more.", "A separate calculation of its harmonic spectrum, by frozen waves, found no imaginary mode at its own wavevectors."]}, "run_times": {"this_property": ["Drawing of randomly displaced supercells: 1 s on 4 vCPUs (Intel Xeon).", "r²SCAN+U+rVV10 single point, 74 runs (spin-polarised): from 29 s (60 atoms, 2 k-points) to 2.3 min (100 atoms, 4 k-points) on 16 vCPUs (AMD EPYC), summing to 82 min.", "PBEsol+U single point, 4 runs (20 atoms, spin-polarised): from 9 s (12 k-points, light settings) to 34 s (20 k-points) on 4 vCPUs (AMD EPYC), summing to 88 s.", "PBEsol+U single point (20 atoms, 72 k-points, spin-polarised): 18 s on 16 vCPUs (AMD EPYC).", "PBEsol+U search for the lowest filling of the orbitals, 2 runs (20 atoms, 6 k-points, spin-polarised, light settings): 14 to 71 s each on 4 vCPUs (AMD EPYC).", "PBEsol+U relaxation (20 atoms, 20 k-points, spin-polarised, 5 steps): 16 s on 16 vCPUs (AMD EPYC).", "PBEsol+U single point with band energies, 4 runs (20 atoms, 72 k-points, spin-polarised): from 19 s (bands at 10 k-points) to 33 s (bands at 50 k-points) on 16 vCPUs (AMD EPYC), summing to 1.7 min.", "PBEsol+U DFPT permittivity and Born charges with their ground state (20 atoms, 36 k-points, 192-point k-mesh for the field's response in a reduced basis, spin-polarised): 7.1 min on 16 vCPUs (AMD EPYC).", "phono3py and FourPhonon, phonon Boltzmann transport with three-phonon scattering and randomly sampled four-phonon processes, after a fit of force constants to given forces (20 atoms, 315 three-phonon q-points): 3.3 min on 16 vCPUs (Intel Xeon).", "Together these used 26 vCPU-hours."]}}